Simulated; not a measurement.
{"formula": "LuMnO3", "space_group": "P6_3cm", "property": "a first look at the mean thermal expansion and, from orthorhombic up, each axis's", "method": {"name": "quasi-harmonic phonons in a learned potential, starting from the crystal as relaxed in r²SCAN+U (U = 1.7 eV on Mn)", "program": "the learned potential PET-OMat", "settings": {"potential": "PET-OMat"}, "run_in": "PET-OMat", "by_quantity": ["bulk modulus: PET-OMat, Reuss's bound at 300 K, on a structure that the potential relaxed and DFT didn't", "Grüneisen parameter: PET-OMat, quasi-harmonic to first order, on a structure that the potential relaxed and DFT didn't, at 300 K", "heat capacity: PET-OMat, quasi-harmonic to first order, at constant pressure, on a structure that the potential relaxed and DFT didn't, at 300 K", "linear thermal expansion: PET-OMat, quasi-harmonic to first order, on a structure that the potential relaxed and DFT didn't, at 300 K; a mean over directions", "mean linear thermal expansion: PET-OMat, quasi-harmonic to first order, on a structure that the potential relaxed and DFT didn't; a mean over directions"], "in_general": "The potential, not DFT, relaxes the crystal, whose phonons are calculated with it pulled and pushed. Grüneisen's relation gives the expansion, at the volume of 0 K. A potential's phonons can change erratically with strain. Which axis expands most is often wrong. The potential gives the forces and stresses. Our own scripts relax the crystal and take its compliance and force constants by finite differences, phonopy interpolates those, and the scripts sum over the modes.", "caveats": ["This first-order formula was chosen here over the full quasi-harmonic one because it matched measured expansions better, and this crystal may have been among those compared."]}, "caution": "Some of these results are doubtful; see the notes after them.", "values": {"mean_linear_thermal_expansion_at_300_K_by_a_learned_potential_in_10⁻⁶/K": 7.6, "mean_linear_thermal_expansion_from_300_to_1000_K_by_a_learned_potential_in_10⁻⁶/K": 9.0, "mean_Grüneisen_parameter_at_300_K_by_a_learned_potential": 1.3, "thermal_pressure_coefficient_at_300_K_by_a_learned_potential_in_MPa/K": 3.49, "Reuss_bulk_modulus_at_300_K_by_a_learned_potential_in_GPa": "150.4 (and 156.9 at 0 K without vibrations)", "heat_capacity_at_constant_pressure_at_300_K_by_a_learned_potential_in_J/(K·mol_of_atoms)": 20.1, "thermal_expansion_along_a_at_300_K_by_a_learned_potential_in_10⁻⁶/K": 8.6, "thermal_expansion_along_b_at_300_K_by_a_learned_potential_in_10⁻⁶/K": 8.6, "thermal_expansion_along_c_at_300_K_by_a_learned_potential_in_10⁻⁶/K": 5.6}, "structure": {"cell": {"a": 6.03, "c": 11.391}, "sites": [["Lu", "2a", 0, 0, 0], ["Lu", "4b", "1/3", "2/3", 0.0462], ["Mn", "6c", 0.3335, 0, 0.2762], ["O", "2a", 0, 0, 0.3022], ["O", "4b", "1/3", "2/3", 0.2541], ["O", "6c", 0.304, 0, 0.1117], ["O", "6c", 0.3624, 0, 0.4403]], "relaxed_in": "r²SCAN+U (U = 1.7 eV on Mn)", "starting_structure": "a measured one from the Crystallography Open Database"}, "notes_on_the_results": {"notes": ["Thermal expansion, quasi-harmonic to first order, in the learned potential PET-OMat, which learned PBE. The potential itself relaxed the crystal, to 12.24 Å³ per atom, and every value here is for that structure, which DFT didn't relax. The phonons are on a dense mesh, with the crystal pulled and pushed a little. The axes are those of its cell in P6_3cm, with a = 6.09 and c = 11.43 Å. The values along them are very unsure: the length of our pulls alone can part two equivalent directions by 10 × 10⁻⁶/K, as it did when hcp Zr was treated as orthorhombic. It leaves out electrons, spins, defects, melting and other changes of phase, and any anharmonicity beyond the modes' shift with strain. PET-OMat learned the oxides and fluorides of Mn with a Hubbard U. PET-OMat takes no spins as input, and learned mostly from parallel ones.", "At 300 K the mean linear coefficient is 7.6 × 10⁻⁶/K: 8.6 across c and 5.6 along c. The mean coefficient is 2.8 at 100 K, 6.0 at 200 K, 8.4 at 400 K, 8.8 at 500 K, 9.2 at 700 K, 9.4 at 1000 K and 9.5 at 1300 K, and averages 9.0 from 300 to 1000 K. The modes and the stiffness are kept as at 0 K, so a real crystal's coefficient usually rises further when hot.", "At 300 K the coefficient is the mean Grüneisen parameter, 1.30, times the heat capacity, 2.68 J/(K cm³), over three times the bulk modulus, 152.6 GPa by Reuss's bound, all at the volume that zero-point motion gives at 0 K. The first two multiply to the thermal pressure coefficient, by which the pressure rises at fixed volume: 3.49 MPa/K.", "The lowest third of the modes, at 143 cm⁻¹ on average and with 57% of their kinetic energy on Lu, have a Grüneisen parameter of 1.08, and add 2.5 × 10⁻⁶/K to the mean coefficient. For the middle third (328 cm⁻¹, 75% on O) those are 1.57 and 3.1, and for the highest (511 cm⁻¹, 92% on O) 1.28 and 1.9.", "If the cell were held, the thermal pressure would grow by 3.46 across c and 3.59 along c, in MPa/K. The compliances that turn that into strain, at the volume of 0 K, are S₁₁ + S₁₂ = 3.93, S₁₃ = −1.38 and S₃₃ = 4.23 per TPa.", "Zero-point motion changes the static crystal's volume by +0.70%, and warming to 300 K by a further +0.37%. That takes the bulk modulus from the static crystal's 156.9 GPa to 150.4. The heat capacity at 300 K is 19.9 J/(K·mol of atoms) at constant volume, and 20.1 at constant pressure."], "on_the_method": {"caveats": ["The phonons are on a dense mesh, with the crystal pulled and pushed a little. The axes are those of its cell in P6_3cm, with a = 6.09 and c = 11.43 Å. The values along them are very unsure: the length of our pulls alone can part two equivalent directions by 10 × 10⁻⁶/K, as it did when hcp Zr was treated as orthorhombic. It leaves out electrons, spins, defects, melting and other changes of phase, and any anharmonicity beyond the modes' shift with strain."]}}, "run_times": {"this_calculation": ["The learned potential PET-OMat, relaxation (30 atoms): 12 s on 4 vCPUs (AMD EPYC).", "The learned potential PET-OMat, relaxation, and quasi-harmonic phonons in supercells (30-atom unit cell): 6.8 min on 4 vCPUs (AMD EPYC).", "Together these used 28 vCPU-minutes."]}}